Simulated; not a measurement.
{"formula": "YHf2Zr3N6", "space_group": "C2/m", "property": "relaxed structure and formation energy", "method": {"name": "r²SCAN", "program": "dft", "known_error": "On compounds other than oxides and halides in our tests, it missed measured formation enthalpies by 0.06 eV per atom and volumes by 1.6% on average. Its competing phases and elements may have used any of our builds. Put on one zero, their energies agreed within 0.13 meV per atom in nine of ten, but about one magnetic run in fifty ended in another state."}, "notes": ["A learned potential took the relaxation's first steps, and DFT finished it. No distortion of lower symmetry was looked for, except any that an order of spins or orbitals brings, so the crystal may be unstable against one.", "The values with spin–orbit coupling rest on a further run, with no atom moved. All the others leave it out.", "The hull is built from a list of measured and predicted phases of these elements, in the same method. Most of those were relaxed by a learned potential and then loosely by DFT, which in a few left the potential's cell as it was.", "In our tests the cohesive energies of 22 transition metals missed by 0.4 eV per atom on average, and a compound carries its elements' errors in proportion.", "The states at the Fermi level are averaged over about 0.1 eV.", "A label such as Zr1 counts that element's sites, in the structure's order.", "The formation energy is relative to hcp Y (ferromagnetic in r²SCAN, unlike the real metal; the moments lower that metal by about 40 meV per Y atom), hcp Hf, ω-Zr (lower in r²SCAN than its usual form) and N₂ molecules.", "Our list of phases has no other structure of this formula, so none was compared."], "structure": {"cell": {"a": 14.2, "b": 3.252, "c": 6.542, "beta": 103.26}, "sites": [["Y", "2a", 0, 0, 0], ["Hf", "4i", 0.3329, 0, 0.665], ["Zr", "2c", 0, 0, 0.5], ["Zr", "4i", 0.3339, 0, 0.1684], ["N", "4i", 0.1689, 0, 0.5769], ["N", "4i", 0.1712, 0, 0.0941], ["N", "4i", 0.4958, 0, 0.737]], "relaxed_in": "r²SCAN", "before_relaxation": {"source": "a calculated one from the Alexandria database", "space_group": "C2/m", "cell": {"a": 14.277, "b": 3.261, "c": 6.587, "beta": 103.27}, "sites": [["Y", "2a", 0, 0, 0], ["Hf", "4i", 0.333, 0, 0.6655], ["Zr", "2c", 0, 0, 0.5], ["Zr", "4i", 0.334, 0, 0.1683], ["N", "4i", 0.1694, 0, 0.5757], ["N", "4i", 0.1709, 0, 0.0951], ["N", "4i", 0.4952, 0, 0.7377]]}}, "values": {"formation_energy_eV_per_atom": -1.92, "energy_above_hull_meV_per_atom": 51, "cohesive_energy_eV_per_atom": 7.14, "band_gap_eV": 0.0, "states_at_fermi_level_per_eV_per_atom": 0.3, "unenhanced_sommerfeld_coefficient_mJ_per_K2_per_mol_of_atoms": 0.7, "density_g_per_cm3": 9.08, "volume_Å3_per_atom": 12.25, "magnetic_order": "none", "formation_energy_with_spin_orbit_eV_per_atom": -1.918, "band_gap_with_spin_orbit_eV": 0.0, "states_at_fermi_level_with_spin_orbit_per_eV_per_atom": 0.3, "dimensions_of_bonding": 3, "is_polar": false, "nearest_neighbours_Å": {"Hf–N": 2.25, "Zr–N": 2.25, "Y–N": 2.36}, "neighbours": {"Y": "6 N (4 at 2.36 and 2 at 2.37 Å), 2 Y at 3.25 Å, 6 Zr (4 at 3.26 and 2 at 3.27 Å) and 4 Hf at 3.27 Å [YN₆ octahedron]", "Hf": "6 N (1 at 2.25 and 5 at 2.27 Å), 4 Hf (2 at 3.24 and 2 at 3.25 Å), 6 Zr (1 at 3.25, 4 at 3.26 and 1 at 3.29 Å) and 2 Y at 3.27 Å [HfN₆ octahedron]", "Zr1": "6 N (4 at 2.26 and 2 at 2.34 Å), 6 Zr at 3.25 Å, 4 Hf at 3.26 Å and 2 Y at 3.27 Å [ZrN₆ octahedron]", "Zr2": "6 N (1 at 2.25, 2 at 2.33 and 3 at 2.35 Å), 6 Zr (4 at 3.25 and 2 at 3.28 Å), 4 Hf (1 at 3.25, 2 at 3.26 and 1 at 3.29 Å) and 2 Y at 3.26 Å [ZrN₆ octahedron]", "N1": "3 Hf at 2.27 Å and 3 Zr (2 at 2.33 and 1 at 2.34 Å)", "N2": "3 Zr (1 at 2.25 and 2 at 2.35 Å), 2 Hf at 2.27 Å and 1 Y at 2.37 Å", "N3": "1 Hf at 2.25 Å, 3 Zr (2 at 2.26 and 1 at 2.35 Å) and 2 Y at 2.36 Å"}, "lowest_mixture_of_other_formulas": [{"formula": "HfZrN2", "space_group": "P6_3/mmc", "share_of_atoms": 0.667, "formation_energy_eV_per_atom": -1.97, "structure_is_from": "Alexandria"}, {"formula": "YZrN2", "space_group": "R-3m", "share_of_atoms": 0.333, "formation_energy_eV_per_atom": -1.974, "structure_is_from": "Alexandria"}], "energy_above_that_mixture_meV_per_atom": 51}, "notes_on_the_results": {"notes": ["Through its 6 N, Y shares edges with 2 Y, 4 Hf and 6 Zr, and corners with 6 Zr. Through its 6 N, Hf shares edges with 2 Y, 4 Hf and 6 Zr, and corners with 6 Zr. Through its 6 N, Zr1 shares edges with 2 Y, 4 Hf and 6 Zr, and corners with 4 Y and 2 Hf. Through its 6 N, Zr2 shares edges with 2 Y, 4 Hf and 6 Zr, and corners with 1 Y and 5 Hf.", "No lower state came from starting with parallel or opposed spins."]}, "run_times": {"relaxation_and_ground_state": ["The learned potential PET-MAD, first guess at the structure, which DFT may not use (12 atoms): 12 s on 4 vCPUs (AMD EPYC).", "r²SCAN single point, 5 runs (12 atoms): from 14 s (240 k-points, light settings) to 19 s (80 k-points, spin-polarised) on 4 vCPUs (AMD EPYC), summing to 82 s.", "r²SCAN single point, 10 runs: from 8 s (12 atoms, 240 k-points, spin-polarised, light settings) to 29 s (24 atoms, 144 k-points, spin-polarised, light settings) on 16 vCPUs (AMD EPYC), summing to 2.5 min.", "r²SCAN relaxation, 2 runs (12 atoms, 5 steps): 14 s (288 k-points) and 22 s (648 k-points) on 16 vCPUs (AMD EPYC).", "r²SCAN single point with band energies (12 atoms, 288 k-points, bands at 404 k-points): 15 s on 16 vCPUs (AMD EPYC).", "r²SCAN single point with density of states (12 atoms, 150 k-points, 1,200-point k-mesh for the density of states): 16 s on 16 vCPUs (AMD EPYC).", "r²SCAN+SOC single point with density of states (12 atoms, 150 k-points, 1,200-point k-mesh for the density of states): 46 s on 16 vCPUs (AMD EPYC).", "Together these used 76 vCPU-minutes."]}}